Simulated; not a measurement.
{"formula": "Ag2MnCr2Se6", "space_group": "C2/m", "property": "magnetic ordering temperature, exchange couplings and magnons", "method": {"name": "r²SCAN fit to collinear orders' energies, with a classical Monte Carlo", "program": "The DFT code and UppASD 6.0.2", "known_error": "On insulators in our tests, it came within a quarter of the measured ordering temperature for 8 of 17, and was mostly too high."}, "notes": ["The couplings are from the energies of collinear orders, with the relaxed crystal held. 23 runs were made, in cells of up to 22 atoms. The k-meshes have 45 to 96 points.", "The Curie–Weiss temperature is much rougher than an ordering temperature, and can have the wrong sign where couplings compete.", "With the same couplings, quantum spins S would have mean-field and Curie–Weiss temperatures (S + 1)/S times as large as these classical ones.", "For Cr, Mn, Fe and Ni, r²SCAN's couplings are about 1.2 to 2.2 times too strong (judging by Alaei et al., arXiv:2504.15764). Classical spins order too low, which partly hides that in the temperature.", "The remaining notes are on the crystal's structure and ground state.", "r²SCAN can choose the wrong magnetic order, or give one to a crystal that really has none."], "caution": "Some of these results are doubtful; see the notes after them.", "values": {"neel_temperature_K": null}, "structure": {"cell": {"a": 6.359, "b": 11.011, "c": 6.921, "beta": 77.66}, "sites": [["Ag", "4g", 0, 0.1407, 0], ["Mn", "2c", 0, 0, 0.5], ["Cr", "4h", 0, 0.3322, 0.5], ["Se", "4i", 0.2812, 0, 0.7033], ["Se", "8j", 0.2113, 0.1667, 0.2934]], "relaxed_in": "r²SCAN", "starting_structure": "a calculated one from the Alexandria database"}, "ground_state": {"method": "r²SCAN", "program": "dft", "energy_above_hull_meV_per_atom": 31, "magnetic_order": "antiferromagnetic"}, "notes_on_the_results": {"notes": ["The fit is too poor for any of the figures below to be given as a value. Such a misfit comes from couplings of more than two spins, from orbitals that are filled differently in different orders, or from longer couplings than could be fitted.", "They are fitted to E = −Σ J e·e over pairs of unit vectors, so a positive J favours parallel spins. There are 8 couplings, out to 6.9 Å, which take in those of longer bonds. Of the couplings, 5 are too small to tell from none, and taken as none. The fit has no separate term for 2 bonds within that reach, the shortest at 6.36 Å, so their couplings are either missing or taken in by others. The fit misses the energies by 6.5 meV per spin, where those energies span 60 meV per spin. The spins are Mn 3.0 and Cr 3.0 μB, by the orders' net moments.", "The chief couplings in meV, each with the first atom's number of such neighbours: Mn–Cr +14.6 (2 at 3.66 Å), +12.6 (4 at 3.68 Å); Cr–Cr +8.2 (2 at 3.66 Å).", "All of one atom's couplings add up to: Mn +79.5, Cr +56.2 meV.", "In the model this order is stable against every small turn, so no spiral, canting or other order lies lower.", "In a classical Monte Carlo (UppASD) it orders at 115 K, against 252 K in mean field. In one direction its order has next to no stiffness, since its layers or chains are hardly coupled or since couplings cancel, and a lone layer or chain of such spins never quite orders. So the Monte Carlo's figure is only an estimate: the temperature at which the order spreads across the finite sample that was simulated, or across one of its layers. Whether and where the real crystal orders would depend on its anisotropy and on quantum fluctuations, which are left out. The Curie–Weiss temperature is +247 K for these classical spins.", "Magnons, by UppASD's linear spin-wave theory without anisotropy: their band is 79 meV wide, and a softer mode lies below the long waves, so no speed is given for them.", "The remaining notes are on the crystal's structure and ground state.", "The crystal's relaxation moved far from the starting structure.", "Calculated moments can open a gap as narrow as this crystal's in one that is really a metal, as r²SCAN's do in TaSe₂, though a real gap may also be wider."]}, "run_times": {"this_property": ["r²SCAN single point, 20 runs (22 atoms, spin-polarised): from 16 s (45 k-points) to 56 s (48 k-points) on 16 vCPUs, summing to 10 min.", "r²SCAN single point, 3 runs (11 atoms, 96 k-points, spin-polarised): 28 to 49 s each on 4 vCPUs (AMD EPYC), summing to 1.9 min.", "UppASD, classical Heisenberg Monte Carlo temperature scan with the model's ground state and spin waves (6 spins and 16 couplings per cell, supercells of some thousands of spins): 40 s on 16 vCPUs (AMD EPYC).", "Together these used 3.1 vCPU-hours."]}}